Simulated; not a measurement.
{"formula": "Na2UTiO6", "space_group": "R3", "property": "effective masses", "method": {"name": "r²SCAN without spin–orbit coupling or phonons, as the bare bands' conductivity masses, averaged over each edge's carriers at 300 K", "program": "The DFT code and BoltzTraP2 26.3.1"}, "notes": ["A carrier's mass is the harmonic mean over directions.", "The distance to the next band is the least at one k-point, among the states within 0.1 eV of the edge.", "A density-of-states mass gives the effective density of states at 300 K, and can lie under the conductivity mass where a band isn't parabolic.", "Values are capped at 50 mₑ. A heavier mass is only rough, and the interpolation's noise can make it far too light.", "In reality an actinide's 5f bands are much changed by spin–orbit coupling and by correlation, which are left out, so the figures for any edge that is made of them are only a rough guide.", "Coordinates of k are in the reciprocal axes of the conventional cell.", "The remaining notes are on the crystal's structure and ground state.", "Where empty 5f levels set the gap, that in r²SCAN can be far narrower than a hybrid functional's, and we haven't tested it against measurement.", "With spin–orbit coupling a gap in r²SCAN is usually too narrow, so it needn't be nearer the real one than the gap without."], "caution": "Some of these results are doubtful; see the notes after them.", "values": {"electron_mass_mₑ": "over 50", "electron_masses_by_direction_mₑ": {"in the ab plane": "over 50", "along c": "over 50"}, "electron_density_of_states_mass_mₑ": 26, "effective_density_of_conduction_states_at_300_K_per_cm3": 3.4e+21, "conduction_bottom_at": "Γ", "distance_to_the_next_conduction_band_eV": 0.48, "hole_mass_mₑ": 4.8, "hole_masses_by_direction_mₑ": {"in the ab plane": 3.2, "along c": "over 50"}, "hole_density_of_states_mass_mₑ": 20, "effective_density_of_valence_states_at_300_K_per_cm3": 2.2e+21, "valence_top_at": "near k = (0.61, −0.25, 0.44)", "distance_to_the_next_valence_band_eV": 0.16}, "structure": {"cell": {"a": 5.457, "c": 15.555}, "sites": [["Na", "3a", 0, 0, 0], ["Na", "3a", 0, 0, 0.2757], ["U", "3a", 0, 0, 0.4829], ["Ti", "3a", 0, 0, 0.7974], ["O", "9b", 0.0549, 0.7184, 0.4035], ["O", "9b", 0.0597, 0.3587, 0.5447]], "relaxed_in": "r²SCAN", "starting_structure": "a calculated one, made by putting other elements into a structure from the Materials Project or the Crystallography Open Database and relaxing it with the learned potential PET-OMat"}, "ground_state": {"method": "r²SCAN", "program": "dft", "energy_above_hull_meV_per_atom": 27, "magnetic_order": "none"}, "notes_on_the_results": {"notes": ["Electrons, whose edge lies at Γ: 51 mₑ in the ab plane and 660 along c, with a harmonic mean of 74. Their density-of-states mass, with all bands and valleys, is 26.3 mₑ. At the edge's own wavevector, the next band lies 0.60 eV higher. Among the states within 0.1 eV of the edge, that vertical distance falls to about 0.48 eV.", "Holes, whose edge lies at a point near k = (0.61, −0.25, 0.44): 3.24 mₑ in the ab plane and 200 along c, with a harmonic mean of 4.82. Their density-of-states mass, with all bands and valleys, is 19.7 mₑ. At the edge's own wavevector, the next band lies 0.26 eV lower. Among the states within 0.1 eV of the edge, that vertical distance falls to about 0.16 eV."], "on_the_method": {"known_error": "We have no test on bands as narrow as its electrons' and holes', whose masses depend strongly on the functional, and whose real carriers often hop as small polarons."}}, "run_times": {"this_property": ["r²SCAN single point with band energies, 2 runs (10 atoms, 81 k-points): 11 s (bands at 1 k-point) and 17 s (bands at 74 k-points) on 4 vCPUs (Intel Xeon).", "r²SCAN single point with band energies, 4 runs (10 atoms, 81 k-points): from 19 s (bands at 305 k-points) to 29 s (bands at 320 k-points) on 16 vCPUs, summing to 93 s.", "BoltzTraP2, band interpolation and Boltzmann transport (10 atoms, 3 bands, 600 irreducible k-points): 8 s on 4 vCPUs (AMD EPYC).", "Together these used 27 vCPU-minutes."]}}